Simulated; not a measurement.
{"formula": "P4S3", "space_group": "Pnma", "property": "band gap", "method": {"name": "HSE06, without phonons or spin–orbit coupling, but for the values that name the coupling", "program": "dft", "known_error": ""}, "notes": ["HSE06's band edges were sought on its k-mesh, at points where the ground state's bands lie at or near their edges, and where its own levels pointed to a narrower gap. So a place that symmetry doesn't fix is usually taken from those bands, and is only rough.", "Coordinates of k are in the reciprocal axes of the conventional cell."], "structure": {"cell": {"a": 10.842, "b": 9.792, "c": 6.415}, "sites": [["P", "4c", 0.0825, 0.25, 0.1072], ["P", "4c", 0.3314, 0.25, 0.6827], ["P", "8d", 0.0681, 0.635, 0.7313], ["S", "4c", 0.5254, 0.25, 0.7058], ["S", "8d", 0.1912, 0.5854, 0.9731]], "relaxed_in": "r²SCAN+rVV10", "starting_structure": "a calculated one from the Materials Project"}, "values": {"band_gap_eV": 3.24, "gap_type": "indirect", "valence_top_at": "near k = (0.38, 0.34, 0.47)", "conduction_bottom_at": "zone-boundary point k = (0.5, 0, 0.5)", "least_direct_gap_eV": 3.28, "least_direct_gap_at": "zone-boundary point k = (0.5, 0, 0.5)", "band_gap_with_spin_orbit_eV": 3.24}, "ground_state": {"method": "r²SCAN+rVV10", "program": "dft", "energy_above_hull_meV_per_atom": 4, "band_gap_eV": 2.55, "magnetic_order": "none"}, "notes_on_the_results": {"notes": ["At their nearest, the two edges' k-points lie 0.23 Å⁻¹ apart.", "Spin–orbit coupling doesn't change the gap in r²SCAN on this structure, and so is taken not to change HSE06's."]}, "run_times": {"this_property": ["HSE06 single point with band energies (28 atoms, 16 k-points, bands at 1 k-point): 44 s on 32 vCPUs (Intel Xeon).", "r²SCAN single point, 2 runs (28 atoms): 9 s (16 k-points) and 23 s (60 k-points) on 4 vCPUs (Intel Xeon 6975P-C).", "r²SCAN single point with band energies, 2 runs (28 atoms, 16 k-points): 23 s (bands at 56 k-points) and 33 s (bands at 7 k-points) on 4 vCPUs.", "r²SCAN single point with band energies (28 atoms, 16 k-points, bands at 43 k-points): 3 s on one H100 GPU.", "r²SCAN+SOC single point with band energies (28 atoms, 16 k-points, with a search for the band edges over many further k-points): 31 s on 16 vCPUs (AMD EPYC).", "Together these used 38 vCPU-minutes and 3 s of an H100.", "Of these, the runs added for a study of the band edges with spin–orbit coupling (methods run: r²SCAN, r²SCAN+SOC) used 14 vCPU-minutes and 3 s of an H100.", "A calculation may also rest on runs that weren't added for it."]}}